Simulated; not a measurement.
{"series": "Films of CaSi (CrB type) with diffuse faces", "what_changes": "the face and the current's direction", "about": "These values are gathered from the members' own records, and the series may have further members that aren't given here. A pair of members is compared in the methods that have both. The methods disagree on it if two put it in opposite orders, each by more than any stated margin, and it's otherwise too close to tell if one is within that margin. Signs are counted likewise. A percentage is null where the mean size is within the margin. Agreement between methods doesn't show that they're right.", "quantities": [{"quantity": "the resistivity at 10 nm and 295 K, in µΩ cm", "methods_and_checks": ["Plane-wave PAW DFT, on perfect crystals, each at its functional's own 0 K lattice. Each film or square line is a flawless single crystal at 295 K, with the bulk's bands, and with walls that are assumed to scatter every electron diffusely. Grain boundaries, liners, surface states and confinement are left out, so the narrowest widths only show that model's limit. It's solved in the relaxation-time approximation, in which each state takes the transport time of the nearest patch of the Fermi surface in the bulk's full Boltzmann solution for scattering by phonons. A mean is over 192 evenly spread orientations, as for long grains in series. This model passed its lab check on elemental metals' films. With diffuse faces the main method differed from 16 measured rises in resistivity of thin single-crystal films, of 6 elemental metals and nearly all from one laboratory, by 39% on average (12 too low), where our limit for passing is 50%, and gave about half of the one magnet's. It differed from 12 less certain values by a factor of 1.5 on average. An earlier study of this model missed a stricter limit on more films. Lines are unchecked. No compound has a firm check. The indices count a conventional cell whose a, b and c are 4.54, 10.70 and 3.90 Å."], "members": [{"member": "(001), with the current along [100]", "r²SCAN": 57.5, "PBEsol": 48.7, "RPBE": 53.7}, {"member": "(001), with the current at right angles to [100]", "r²SCAN": 106.0, "PBEsol": 85.1, "RPBE": 97.8}, {"member": "(100), with the current along [001]", "r²SCAN": 31.4, "PBEsol": 26.4, "RPBE": 30.8}, {"member": "(100), with the current at right angles to [001]", "r²SCAN": 80.3, "PBEsol": 63.2, "RPBE": 73.9}, {"member": "(010), with the current along [001]", "r²SCAN": 29.8, "PBEsol": 25.6, "RPBE": 30.0}, {"member": "(010), with the current at right angles to [001]", "r²SCAN": 47.7, "PBEsol": 41.2, "RPBE": 45.9}, {"member": "(110), with the current along [001]", "r²SCAN": 32.0, "PBEsol": 27.0, "RPBE": 31.4}, {"member": "(110), with the current at right angles to [001]", "r²SCAN": 87.9, "PBEsol": 71.0, "RPBE": 81.8}, {"member": "(101), with the current along [10-1]", "r²SCAN": 50.0, "PBEsol": 43.1, "RPBE": 48.2}, {"member": "(101), with the current at right angles to [10-1]", "r²SCAN": 99.5, "PBEsol": 79.7, "RPBE": 92.1}, {"member": "(011), with the current along [100]", "r²SCAN": 56.6, "PBEsol": 48.2, "RPBE": 53.1}, {"member": "(011), with the current at right angles to [100]", "r²SCAN": 93.7, "PBEsol": 75.2, "RPBE": 86.9}, {"member": "(111), with the current along [1-10]", "r²SCAN": 92.1, "PBEsol": 74.3, "RPBE": 85.5}, {"member": "(111), with the current at right angles to [1-10]", "r²SCAN": 50.9, "PBEsol": 43.3, "RPBE": 48.8}], "agreement": {"margin": 0.6, "all methods": {"on_each_member's_sign": {"agree": 14, "disagree": 0}, "on_each_pair's_order": {"agree": 88, "disagree": 0, "too_close_to_tell": 3}}, "PBEsol against r²SCAN": {"on_each_member's_sign": {"agree": 14, "disagree": 0}, "on_each_pair's_order": {"agree": 88, "disagree": 0, "too_close_to_tell": 3}, "mean_difference": -11.7, "mean_absolute_difference_as_percent_of_the_mean_size": 17.9, "mean_absolute_difference_in_changes_between_members_as_percent_of_their_mean_size": 22.9}, "RPBE against r²SCAN": {"on_each_member's_sign": {"agree": 14, "disagree": 0}, "on_each_pair's_order": {"agree": 88, "disagree": 0, "too_close_to_tell": 3}, "mean_difference": -3.96, "mean_absolute_difference_as_percent_of_the_mean_size": 6.1, "mean_absolute_difference_in_changes_between_members_as_percent_of_their_mean_size": 10.7}}}]}